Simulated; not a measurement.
{"formula": "Ag2Au3Ga", "space_group": "C2/c", "property": "electric field gradients and quadrupole couplings", "method": {"name": "r²SCAN", "program": "dft", "known_error": "These runs use's own PAW data, which differ from the ground state's."}, "notes": ["The gradients are for atoms at rest. Vzz is the tensor's principal value of largest size. A coupling is the size of eQVzz/h, for the isotope's tabulated quadrupole moment Q (Stone, IAEA, INDC(NDS)-0833, 2021). A site's number counts its element's sites in the structure's order.", "Spin–orbit coupling is left out, which can move the gradients at and beside Au. In our tests it moved some heavy elements' by next to nothing, and Bi's in Bi₂Se₃ by over half."], "caution": "Some of these results are doubtful; see the notes after them.", "structure": {"cell": {"a": 7.269, "b": 8.043, "c": 7.283, "beta": 102.15}, "sites": [["Ag", "8f", 0.1284, 0.2383, 0.1296], ["Au", "4e", 0, 0.9107, 0.25], ["Au", "8f", 0.2252, 0.421, 0.4926], ["Ga", "4e", 0, 0.5931, 0.25]], "relaxed_in": "r²SCAN", "starting_structure": "a calculated one from the Alexandria database"}, "values": {"sites": {"Ag": {"Vzz_1e21_V_per_m2": -1.62, "asymmetry": 1.0}, "Au1": {"Vzz_1e21_V_per_m2": -5.91, "asymmetry": 0.8, "Vzz_axis": "at 90° to its shortest bond (to Ga)", "isotope": "197Au", "quadrupole_coupling_size_MHz": 78.2, "highest_NQR_line_MHz": 43.1}, "Au2": {"Vzz_1e21_V_per_m2": 8.46, "asymmetry": 0.86, "Vzz_axis": "towards a neighbouring Ga", "isotope": "197Au", "quadrupole_coupling_size_MHz": 112, "highest_NQR_line_MHz": 62.5}, "Ga": {"Vzz_1e21_V_per_m2": 3.97, "asymmetry": 0.25, "isotope": "69Ga", "quadrupole_coupling_size_MHz": 16.4, "highest_NQR_line_MHz": 8.29}}}, "ground_state": {"method": "r²SCAN", "program": "dft", "energy_above_hull_meV_per_atom": 22, "magnetic_order": "none"}, "notes_on_the_results": {"notes": ["At Au1, a coarser mesh of k-points changes the gradient by 6%.", "By Löwdin's projections in the DFT code, Au1's d orbitals hold 9.74 electrons, and dxy + dx²−y² − (dxz + dyz)/2 − dz² is −0.02, with z along the axis of Vzz; Au2's d orbitals hold 9.71 electrons, and dxy + dx²−y² − (dxz + dyz)/2 − dz² is 0.00, with z along the axis of Vzz. These counts move charge from anions to cations, so they compare only between sites with like neighbours, and to about 0.03 electron. A positive imbalance makes Vzz more positive, but uneven p orbitals, which aren't counted, often outweigh it.", "The gradient at Au1 and Au2 is less sure than the known error says. Those of linear gold(I) were 11 to 38% too small, and those of square-planar gold(III) up to 1.9 mm/s off, most of all where the measured one is near zero.", "At Ag and Ga, a coarser mesh of k-points may change the gradient by up to a quarter, or by 0.04 × 10²¹ V/m² where it is small.", "Where the asymmetry is near 1, Vzz's sign and axis say little."]}, "run_times": {"this_property": ["r²SCAN single point with electric field gradients (12 atoms, 1,008 k-points): 75 s on 16 vCPUs (Intel Xeon).", "r²SCAN single point with electric field gradients on a coarser k-mesh as a check (12 atoms, 432 k-points): 1.7 min on 4 vCPUs (Intel Xeon).", "r²SCAN single point (12 atoms, 432 k-points): 27 s on 16 vCPUs (AMD EPYC).", "Together these used 34 vCPU-minutes."]}}